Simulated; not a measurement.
{"formula": "La2IrAgC", "space_group": "P4/mmm", "property": "plasma frequency and Fermi velocity", "method": {"name": "r²SCAN", "program": "The DFT code and BoltzTraP2 26.3.1", "known_error": "In our tests on 28 metals, its plasma frequencies missed the measured ones by 13% in the median and were mostly too high, most of all in the magnets Fe and FeSn, at 1.7 and 2.6 times the measured."}, "notes": ["BoltzTraP2 interpolated the bands from 441 irreducible k-points. The sums over the Fermi surface are at 300 K, without spin–orbit coupling. The plasma frequency is Drude's, unscreened. All electrons are taken to have one mean free path λ, which isn't calculated. Correlations that make electrons heavier are left out."], "values": {"plasma_frequency_eV": 3.98, "rms_fermi_velocity_1e5_m_per_s": 6.2, "resistivity_times_mean_free_path_1e-16_ohm_m2": 19.8, "lowest_plasma_frequency_eV": 3.74, "highest_plasma_frequency_eV": 4.44, "resistivity_times_mean_free_path_along_best_axis_1e-16_ohm_m2": 17.5, "resistivity_times_mean_free_path_along_worst_axis_1e-16_ohm_m2": 21.1}, "structure": {"cell": {"a": 5.396, "c": 3.863}, "sites": [["La", "2e", 0, 0.5, 0.5], ["Ir", "1a", 0, 0, 0], ["Ag", "1c", 0.5, 0.5, 0], ["C", "1b", 0, 0, 0.5]], "relaxed_in": "r²SCAN", "starting_structure": "a calculated one from the Open Quantum Materials Database"}, "ground_state": {"method": "r²SCAN", "program": "dft", "energy_above_hull_meV_per_atom": 0, "magnetic_order": "none"}, "notes_on_the_results": {"notes": ["The plasma frequency is 3.74 eV in the ab plane and 4.44 along c, with a root mean square of 3.98. On their own k-mesh, these sums have 0.36 states per eV and atom at the Fermi level.", "The resistivity times λ is 21.1 × 10⁻¹⁶ Ω m² in the ab plane and 17.5 along c, with a harmonic mean of 19.8."]}, "run_times": {"this_property": ["r²SCAN single point with band energies, 4 runs (5 atoms, 350 k-points): from 11 s (bands at 80 k-points) to 22 s (bands at 320 k-points) on 4 vCPUs (AMD EPYC), summing to 62 s.", "r²SCAN single point with band energies (5 atoms, 350 k-points, bands at 441 k-points): 8 s on 16 vCPUs (AMD EPYC).", "BoltzTraP2, band interpolation and Boltzmann transport, 3 runs (5 atoms, 4 bands): from 4 s (80 irreducible k-points) to 7 s (441 irreducible k-points) on 4 vCPUs (AMD EPYC), summing to 16 s.", "Together these used 7.3 vCPU-minutes."]}}